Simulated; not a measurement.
{"formula": "Mg2Ni3Si2", "space_group": "Pmma", "property": "electric field gradients and quadrupole couplings", "method": {"name": "r²SCAN", "program": "our DFT code", "known_error": "In our tests on 74 crystals, 83 quadrupole couplings of various elements lay typically 10% from the measured ones, and within 25% four times in five, though small ones can be far off."}, "notes": ["The gradients are for atoms at rest. Vzz is the tensor's principal value of largest size. A coupling is the size of eQVzz/h, for the isotope's tabulated quadrupole moment Q (Stone, IAEA, INDC(NDS)-0833, 2021). A site's number counts its element's sites in the structure's order."], "caution": "Some of these results are doubtful; see the notes after them.", "values": {"sites": {"Mg1": {"Vzz_1e21_V_per_m2": 1.95, "asymmetry": 0.94, "Vzz_axis": "at 77° to its shortest bond (to Ni)", "isotope": "25Mg", "quadrupole_coupling_size_MHz": 9.37, "highest_NQR_line_MHz": 2.5}, "Mg2": {"Vzz_1e21_V_per_m2": 2.47, "asymmetry": 0.17, "Vzz_axis": "along b", "isotope": "25Mg", "quadrupole_coupling_size_MHz": 11.9, "highest_NQR_line_MHz": 3.54}, "Ni1": {"Vzz_1e21_V_per_m2": 2.15, "asymmetry": 0.85, "isotope": "61Ni", "quadrupole_coupling_size_MHz": 8.41, "highest_NQR_line_MHz": 4.68}, "Ni2": {"Vzz_1e21_V_per_m2": -1.45, "asymmetry": 0.42, "isotope": "61Ni", "quadrupole_coupling_size_MHz": 5.66, "highest_NQR_line_MHz": 2.91}, "Si1": {"Vzz_1e21_V_per_m2": 5.37, "asymmetry": 0.76}, "Si2": {"Vzz_1e21_V_per_m2": -2.12, "asymmetry": 0.01}}}, "structure": {"cell": {"a": 8.411, "b": 3.81, "c": 6.165}, "sites": [["Mg", "2a", 0, 0, 0], ["Mg", "2f", 0.25, 0.5, 0.3706], ["Ni", "2e", 0.25, 0, 0.7193], ["Ni", "4j", 0.0552, 0.5, 0.6867], ["Si", "2c", 0, 0, 0.5], ["Si", "2f", 0.25, 0.5, 0.9387]], "relaxed_in": "r²SCAN", "starting_structure": "a guess, made by putting other elements into a structure that a learned potential had relaxed, and scaling its cell"}, "ground_state": {"method": "r²SCAN", "program": "our DFT code", "energy_above_hull_meV_per_atom": 60, "magnetic_order": "none"}, "notes_on_the_results": {"notes": ["The gradient at Ni1 and Ni2 is less sure than the known error says. In our repeats of gradients over 0.3 × 10²¹ V/m² that passed our other checks, our DFT code's and VASP's sizes differed by over a quarter at 17 of 48 sites of Ni and 12 of 44 of Ir, against 4% of all others.", "At Ni1, Ni2, Si1 and Si2, a coarser mesh of k-points may change the gradient by up to a quarter, or by 0.04 × 10²¹ V/m² where it is small.", "Where the asymmetry is near 1, Vzz's sign and axis say little."]}, "run_times": {"this_property": ["Our DFT code, r²SCAN single point with electric field gradients, 2 runs (14 atoms): 11 s (432 k-points) and 17 s (960 k-points) on 16 vCPUs."]}}